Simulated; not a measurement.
{"formula": "C12H8N4NiO2", "space_group": "P2_1/c", "property": "effective masses", "method": {"name": "r²SCAN+rVV10 without spin–orbit coupling or phonons, as the bare bands' conductivity masses, averaged over each edge's carriers at 300 K", "program": "The DFT code and BoltzTraP2 26.3.1", "known_error": "We have no test on magnets or on bands as narrow as its electrons' and holes', whose masses depend strongly on the functional, and whose real carriers often hop as small polarons."}, "notes": ["A carrier's mass is the harmonic mean over directions.", "The distance to the next band is the least at one k-point, among the states within 0.1 eV of the edge.", "The moments are held in their order, which a real crystal may have lost at 300 K. Another order, even of nearly the same energy, can halve or double a heavy mass.", "The remaining notes are on the crystal's structure and ground state.", "Without a U, the gap in r²SCAN+rVV10 of a compound with moments on an open d shell can be several times too narrow.", "r²SCAN+rVV10 can choose the wrong magnetic order, or give one to a crystal that really has none."], "structure": {"cell": {"a": 4.826, "b": 10.552, "c": 10.779, "beta": 92.43}, "sites": [["Ni", "2a", 0, 0, 0], ["C", "4e", 0.0908, 0.2427, 0.145], ["C", "4e", 0.2234, 0.1724, 0.7254], ["C", "4e", 0.2455, 0.0735, 0.2618], ["C", "4e", 0.3777, 0.2179, 0.8277], ["C", "4e", 0.3896, 0.1516, 0.3451], ["C", "4e", 0.4593, 0.6307, 0.5897], ["O", "4e", 0.1979, 0.6501, 0.5806], ["N", "4e", 0.1001, 0.117, 0.1619], ["N", "4e", 0.4093, 0.0375, 0.9632], ["H", "4e", 0.0245, 0.7259, 0.9378], ["H", "4e", 0.2095, 0.0714, 0.7086], ["H", "4e", 0.2483, 0.5285, 0.7734], ["H", "4e", 0.5103, 0.1115, 0.4227]], "relaxed_in": "r²SCAN+rVV10", "starting_structure": "a measured one from the Crystallography Open Database"}, "values": {"electron_mass_mₑ": 4.4, "electron_masses_by_direction_mₑ": {"along b": 2.8, "at 2° from the normal to the ab plane": 3.4, "at 2° from a": 31}, "electron_density_of_states_mass_mₑ": 5.5, "effective_density_of_conduction_states_at_300_K_per_cm3": 3.2e+20, "distance_to_the_next_conduction_band_of_its_spin_eV": 0.0, "hole_mass_mₑ": 5.9, "hole_masses_by_direction_mₑ": {"normal to the bc plane": 2.2, "along c": 30, "along b": 31}, "hole_density_of_states_mass_mₑ": 6.7, "effective_density_of_valence_states_at_300_K_per_cm3": 4.3e+20, "distance_to_the_next_valence_band_of_its_spin_eV": 0.0}, "ground_state": {"method": "r²SCAN+rVV10", "program": "dft", "energy_above_hull_meV_per_atom": 233, "magnetic_order": "antiferromagnetic"}, "notes_on_the_results": {"notes": ["The magnetic cell is twice as large as the crystal's primitive cell. That folds the bands, so the next band can be the same one, brought from another wavevector."]}, "run_times": {"this_property": ["r²SCAN+rVV10 single point with band energies, 8 runs (108 atoms, 36 k-points, spin-polarised): from 57 s (bands at 1 k-point) to 6.9 min (bands at 260 k-points) on 16 vCPUs (AMD EPYC), summing to 36 min.", "BoltzTraP2, band interpolation and Boltzmann transport (108 atoms, 28 bands, 394 irreducible k-points): 7 s on 4 vCPUs (AMD EPYC).", "Together these used 9.7 vCPU-hours."]}}